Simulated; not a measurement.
{"formula": "PbS3O10", "space_group": "Pbcn", "property": "Bader charges", "method": {"name": "r²SCAN, with Bader's analysis of the density", "program": "our DFT code", "known_error": "In our tests on over 100 crystals, our DFT code's and VASP's mean charges of an element differed by 0.01 e in the median, and by about 0.3 e at most, in perchlorates, where our DFT code's match a calculation with all the electrons."}, "notes": ["Sites are numbered by element in the order of the structure's list, and are given only where an element's atoms differ by 0.05 e or more.", "A Bader charge is not an oxidation state: in a salt it's usually smaller, and in an alloy it also counts how the atoms share the space.", "Our own script averages the atoms' charges, and gives any maximum of the density on a bond between two like atoms of a non-metal or metalloid to those atoms.", "The values leave out spin–orbit coupling.", "The remaining notes are on the crystal's structure and ground state.", "The gap in r²SCAN is typically 20 to 30% too narrow, by our tests.", "With spin–orbit coupling a gap in r²SCAN is usually too narrow, so it needn't be nearer the real one than the gap without."], "caution": "The crystal's structure or ground state is in some doubt; see the notes after the results.", "values": {"mean_charges_e": {"Pb": 1.69, "S": 3.96, "O": -1.36}, "charges_of_unlike_sites_e": {"S1": 4.0, "S2": 3.94, "O1": -1.37, "O2": -1.39, "O3": -1.28, "O4": -1.38, "O5": -1.38}, "mean_basin_volumes_Å3": {"Pb": 21.3, "S": 4.0, "O": 15.8}}, "structure": {"cell": {"a": 11.059, "b": 8.636, "c": 8.049}, "sites": [["Pb", "4c", 0, 0.211, 0.25], ["S", "4c", 0, 0.7857, 0.25], ["S", "8d", 0.1745, 0.4302, 0.597], ["O", "8d", 0.0071, 0.13, 0.9022], ["O", "8d", 0.1037, 0.4292, 0.0992], ["O", "8d", 0.1122, 0.3236, 0.755], ["O", "8d", 0.1608, 0.3368, 0.45], ["O", "8d", 0.2052, 0.0569, 0.1623]], "relaxed_in": "r²SCAN", "starting_structure": "a calculated one from the Materials Project"}, "ground_state": {"method": "r²SCAN", "program": "our DFT code", "energy_above_hull_meV_per_atom": 0, "magnetic_order": "none"}, "notes_on_the_results": {"notes": ["The remaining notes are on the crystal's structure and ground state.", "The ground state's band edges weren't searched for again with spin–orbit coupling, so its gap with that may be too wide."]}, "run_times": {"this_property": ["Our DFT code, r²SCAN single point with Bader charges (56 atoms, 72 k-points): 49 s on 16 vCPUs (AMD EPYC)."]}}